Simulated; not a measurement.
{"molecule": "Nb(iPr)Cl4", "what": "How tetrachloro(isopropyl)niobium ionises, takes up an electron and breaks into ions, in the gas", "formula": "C3H7Cl4Nb", "ligands": {"iPr": "isopropyl"}, "about": "Each species is calculated as one molecule in vacuum, in its lowest form found. Molecules are chosen to fill series, and some have never been made.", "series": ["The ions of NbCl4X, in the gas", "Ions by the loss of X from NbCl4X, in the gas", "Ions by the loss of Cl from NbCl4X, in the gas"], "method": {"program": "PySCF 2.15.1, with density fitting. Our own code converges most of its orbitals, by direct minimisation, moves the atoms, and does some of its sums in a faster order.", "structures": "Relaxed in ωB97X-D3(BJ) and def2-TZVP (def2-SVP on C and H past 12 atoms), with core potentials beyond Kr, and with diffuse s and p functions for an anion. Differences of its forces gave the harmonic vibrations. Hirshfeld's charges and spins rest on spherical, spin-restricted Hartree–Fock atoms in their ground configurations, with fractional fillings.", "search": "A neutral's shapes, conformers and spins were searched with the learned potential OrbMol-v2, and then with DFT. Each ion was relaxed in its likely spins, first in def2-SVP, from the neutral's structure, from forms that the potential proposed and, with up to 8 atoms, from stretched and bent ones. It's the lowest form that any start reached, even if its bonds changed. Other isomers weren't searched for, and may lie lower.", "energies": "Differences of single points on those structures, with all electrons and scalar relativity (X2C), in x2c-TZVPPall with diffuse s, p and d functions (on H, x2c-TZVPall with a diffuse s). Each electronic state is the lowest found in ωB97X-D3(BJ), and the other methods start from it. Open shells are unrestricted, and so is a singlet where that was found to lower it. The main method is ωB97M-V, whose VV10 term is added after convergence, and B2GP-PLYP is a double hybrid. Each species has the spin that is lowest in ωB97M-V, unless all three other functionals put another lower. PBE0, and r²SCAN more so, tend to spread a hole or an extra electron too widely, which makes such ions too stable. An anion counts only if it holds its electron, in ωB97M-V and at its own structure, since the energy of one that doesn't depends on the basis.", "shared_terms": "Every method's value includes the same spin–orbit shift, from two-component X2C with Boettger's screening, in a split-valence basis, with 30% exact and 70% non-collinear Slater exchange, whose spin part is scaled where a transition metal's spin would otherwise change. In tests that scaling itself lowered a state by up to 0.14 eV (2% of an ionisation energy), and which states had it isn't recorded. The shift can also miss much of a degenerate level's lowering, which matters most in small radicals of heavy metals. Adiabatic values and thresholds are for 0 K, with the same unscaled zero-point energies. Vertical ones have none. An affinity is positive where the anion lies below the neutral.", "neutrals_whose_search_was_refined_in_PBE0-D3(BJ)_in_dft": ["Nb(iPr)Cl4", "NbCl4", "iPr"]}, "checks_against_measurements": ["On 24 measured vertical ionisation energies of transition metals' compounds (d⁰ and d¹⁰ halides and oxides, metallocenes and two carbonyls), ωB97M-V is off by a mean of 0.22 eV (2.3%), which passes the limit of 5% that was set beforehand, as do its trends. It had no case like this one, so this counts as unchecked.", "On 23 measured adiabatic ionisation energies of transition metals' compounds (small oxides, carbonyls, Cp compounds and three monofluorides), ωB97M-V is off by a mean of 0.22 eV (2.9%), which passes the limit of 5% that was set beforehand, as do its trends. It had no case like this one, so this counts as unchecked.", "On 36 measured adiabatic electron affinities of transition metals' compounds (mostly oxides and carbonyls, with only two halides), ωB97M-V is off by a mean of 0.20 eV (9.8%), which passes the limit of 12% that was set beforehand, as do its trends. It had no case like this one, so this counts as unchecked.", "On 14 measured vertical detachment energies (two thirds of them of metal halides' closed-shell anions), ωB97M-V is off by a mean of 0.13 eV (2.7%), but that is too few to judge. It gave no value for 1 more. Its mean signed error is -2.0%, and its largest is 0.22 eV. Its differences between related molecules are 17% off, and 5 of the 5 that are clearly not zero have the right sign. The other methods' mean errors are PBE0-D3(BJ) 11.1% on 14, r²SCAN-D4 15.0% on 14, B2GP-PLYP-D3(BJ) 5.4% on 14, CCSD(T) 1.2% on 14.", "On 16 measured thresholds of dissociative ionisation (of halomethanes, three hydrides and three carbonyls), ωB97M-V is off by a mean of 0.25 eV (2.1%), which passes the limit of 3% that was set beforehand, as do its trends. It had no case like this one, so this counts as unchecked.", "Vertical affinities and the other thresholds have no check of their own."], "check_of_the_search": "120 of these molecules, of up to 25 atoms, were drawn at random and calculated again from other starts, with twice the search. Of 63 main-group ones, 59 kept their ionisation energies and adiabatic affinity within 0.05 eV (about 0.5% of an ionisation energy), and in 1 a value changed by over 0.2 eV or only one search found the ion. Of 57 with a transition metal, 54 kept their ionisation energies and adiabatic affinity within 0.05 eV (about 0.5% of an ionisation energy), and in none a value changed by over 0.2 eV or only one search found the ion.", "check_in_a_second_code": "Psi4 1.11 repeated ωB97M-V's single points for 56 small molecules drawn at random, from its own first guess and with no search for the electronic state. Of 99 adiabatic ionisation energies and affinities, 88 agree within 0.02 eV (about 0.2% of an ionisation energy, or 1% of an affinity), and 9 differ by over 0.1 eV. In 8 of those Psi4's total energies are the higher, as they would be if it stopped in a higher state. The median difference is 0.3 meV. ", "doubts": ["Some of these results are doubtful; see the notes after them."], "ionisation": {"vertical_ionisation_energy": {"eV": {"ωB97M-V": 9.85, "PBE0-D3(BJ)": 9.59, "r²SCAN-D4": 9.38, "B2GP-PLYP-D3(BJ)": 9.69}, "agreement": "They agree on its sign, and span 0.47 eV (5% of ωB97M-V's).", "of_which_eV": {"spin–orbit": 0.0}}, "adiabatic_ionisation_energy": {"eV": {"ωB97M-V": 8.44, "PBE0-D3(BJ)": 8.27, "r²SCAN-D4": 8.13, "B2GP-PLYP-D3(BJ)": 8.35}, "agreement": "They agree on its sign, and span 0.31 eV (4% of ωB97M-V's).", "of_which_eV": {"zero-point": -0.04, "spin–orbit": 0.0}}, "the_ion's_relaxation_from_the_neutral's_structure_in_ωB97M-V_eV": -1.37, "the_orbital_that_is_emptied_in_ωB97M-V": {"percent_on": {"C 2p": 46, "Nb 4d": 21, "Cl 3p": 15, "H 1s": 13}, "rms_radius_Å": 2.0, "without_that_electron_it_is_a": "doublet"}}, "attachment": {"vertical_electron_affinity": {"eV": {"ωB97M-V": 2.49, "PBE0-D3(BJ)": 2.32, "r²SCAN-D4": 2.1, "B2GP-PLYP-D3(BJ)": 2.22}, "agreement": "They agree on its sign, and span 0.39 eV (16% of ωB97M-V's).", "of_which_eV": {"spin–orbit": 0.02}}, "adiabatic_electron_affinity": {"eV": {"ωB97M-V": 2.9, "PBE0-D3(BJ)": 2.66, "r²SCAN-D4": 2.5, "B2GP-PLYP-D3(BJ)": 2.59}, "agreement": "They agree on its sign, and span 0.40 eV (14% of ωB97M-V's).", "of_which_eV": {"zero-point": 0.05, "spin–orbit": 0.01}}, "anion's_vertical_detachment_energy": {"eV": {"ωB97M-V": 3.13, "PBE0-D3(BJ)": 2.91, "r²SCAN-D4": 2.66, "B2GP-PLYP-D3(BJ)": 2.82}, "agreement": "They agree on its sign, and span 0.47 eV (15% of ωB97M-V's).", "of_which_eV": {"spin–orbit": 0.01}}, "the_ion's_relaxation_from_the_neutral's_structure_in_ωB97M-V_eV": -0.38, "the_extra_electron's_orbital_in_the_relaxed_anion_in_ωB97M-V": {"percent_on": {"Nb 4d": 72, "Cl 3p": 20, "beyond the free atoms' filled and partly filled shells": 5}, "rms_radius_Å": 1.6, "without_that_electron_it_is_a": "singlet"}}, "breaking": {"a_threshold_is": "The least energy that an electron has to bring, for two parts at rest in their lowest forms. An ion can appear later than that, since no barrier or rate of breaking is calculated, and attachment happens only at the molecule's resonances, which aren't calculated either. A negative threshold means that the step gives out energy. To break a bond into neutrals or an ion pair, an electron usually has to excite the molecule first, which can take several eV more than the energy given. Only the breaks that are listed were calculated, and another, such as one within a ligand or the loss of H2 or HX, may need less.", "breaks": [{"parts": [{"species": "NbCl4", "name": "niobium tetrachloride", "spins": {"NbCl4": "doublet", "NbCl4⁺": "singlet", "NbCl4⁻": "triplet"}, "in_ωB97M-V_eV": {"adiabatic ionisation energy": 7.92, "adiabatic electron affinity": 2.69}}, {"species": "iPr", "name": "isopropyl radical", "spins": {"iPr": "doublet", "iPr⁺": "singlet", "iPr⁻": "singlet"}, "in_ωB97M-V_eV": {"adiabatic ionisation energy": 7.24, "adiabatic electron affinity": -0.29}}], "thresholds": [{"bond dissociation energy at 0 K": "Nb(iPr)Cl4 → NbCl4 + iPr", "eV": {"ωB97M-V": 1.33, "PBE0-D3(BJ)": 1.35, "r²SCAN-D4": 1.37, "B2GP-PLYP-D3(BJ)": 1.57}, "agreement": "They agree on its sign, and span 0.24 eV (18% of ωB97M-V's).", "of_which_eV": {"zero-point": -0.16, "spin–orbit": 0.0}}, {"dissociative ionisation": "e⁻ + Nb(iPr)Cl4 → NbCl4⁺ + iPr + 2 e⁻", "eV": {"ωB97M-V": 9.25, "PBE0-D3(BJ)": 9.13, "r²SCAN-D4": 8.95, "B2GP-PLYP-D3(BJ)": 9.19}, "agreement": "They agree on its sign, and span 0.30 eV (3% of ωB97M-V's).", "of_which_eV": {"zero-point": -0.13, "spin–orbit": 0.0}, "dissociation_energy_of_Nb(iPr)Cl4⁺_into_these_in_ωB97M-V_eV": 0.81}, {"dissociative ionisation": "e⁻ + Nb(iPr)Cl4 → NbCl4 + iPr⁺ + 2 e⁻", "eV": {"ωB97M-V": 8.57, "PBE0-D3(BJ)": 8.73, "r²SCAN-D4": 8.79, "B2GP-PLYP-D3(BJ)": 8.91}, "agreement": "They agree on its sign, and span 0.34 eV (4% of ωB97M-V's).", "of_which_eV": {"zero-point": -0.15, "spin–orbit": 0.0}, "dissociation_energy_of_Nb(iPr)Cl4⁺_into_these_in_ωB97M-V_eV": 0.13}, {"dissociative attachment": "e⁻ + Nb(iPr)Cl4 → NbCl4⁻ + iPr", "eV": {"ωB97M-V": -1.37, "PBE0-D3(BJ)": -1.2, "r²SCAN-D4": -1.06, "B2GP-PLYP-D3(BJ)": -0.93}, "agreement": "They agree on its sign, and span 0.44 eV (32% of ωB97M-V's).", "of_which_eV": {"zero-point": -0.18, "spin–orbit": 0.0}, "dissociation_energy_of_Nb(iPr)Cl4⁻_into_these_in_ωB97M-V_eV": 1.53}, {"dissociative attachment": "e⁻ + Nb(iPr)Cl4 → NbCl4 + iPr⁻", "eV": {"ωB97M-V": 1.62, "PBE0-D3(BJ)": 1.76, "r²SCAN-D4": 1.79, "B2GP-PLYP-D3(BJ)": 1.92}, "agreement": "They agree on its sign, and span 0.30 eV (19% of ωB97M-V's).", "of_which_eV": {"zero-point": -0.21, "spin–orbit": 0.0}, "dissociation_energy_of_Nb(iPr)Cl4⁻_into_these_in_ωB97M-V_eV": 4.52}, {"ion pair": "e⁻ + Nb(iPr)Cl4 → NbCl4⁻ + iPr⁺ + e⁻", "eV": {"ωB97M-V": 5.88, "PBE0-D3(BJ)": 6.18, "r²SCAN-D4": 6.36, "B2GP-PLYP-D3(BJ)": 6.4}, "agreement": "They agree on its sign, and span 0.52 eV (9% of ωB97M-V's).", "of_which_eV": {"zero-point": -0.17, "spin–orbit": 0.0}}]}, {"parts": [{"species": "Nb(iPr)Cl3", "name": "trichloro(isopropyl)niobium", "spins": {"Nb(iPr)Cl3": "doublet", "Nb(iPr)Cl3⁺": "singlet", "Nb(iPr)Cl3⁻": "triplet"}, "in_ωB97M-V_eV": {"adiabatic ionisation energy": 7.22, "adiabatic electron affinity": 2.1}}, {"species": "Cl", "name": "chlorine atom", "spins": {"Cl": "doublet", "Cl⁺": "triplet", "Cl⁻": "singlet"}, "in_ωB97M-V_eV": {"adiabatic ionisation energy": 12.99, "adiabatic electron affinity": 3.59}}], "thresholds": [{"bond dissociation energy at 0 K": "Nb(iPr)Cl4 → Nb(iPr)Cl3 + Cl", "eV": {"ωB97M-V": 3.03, "PBE0-D3(BJ)": 3.14, "r²SCAN-D4": 3.35, "B2GP-PLYP-D3(BJ)": 3.26}, "agreement": "They agree on its sign, and span 0.32 eV (11% of ωB97M-V's).", "of_which_eV": {"zero-point": -0.09, "spin–orbit": -0.04}}, {"dissociative ionisation": "e⁻ + Nb(iPr)Cl4 → Nb(iPr)Cl3⁺ + Cl + 2 e⁻", "eV": {"ωB97M-V": 10.25, "PBE0-D3(BJ)": 10.22, "r²SCAN-D4": 10.28, "B2GP-PLYP-D3(BJ)": 10.25}, "agreement": "They agree on its sign, and span 0.06 eV (1% of ωB97M-V's).", "of_which_eV": {"zero-point": -0.06, "spin–orbit": -0.04}, "dissociation_energy_of_Nb(iPr)Cl4⁺_into_these_in_ωB97M-V_eV": 1.81}, {"dissociative ionisation": "e⁻ + Nb(iPr)Cl4 → Nb(iPr)Cl3 + Cl⁺ + 2 e⁻", "eV": {"ωB97M-V": 16.01, "PBE0-D3(BJ)": 16.11, "r²SCAN-D4": 16.38, "B2GP-PLYP-D3(BJ)": 16.15}, "agreement": "They agree on its sign, and span 0.37 eV (2% of ωB97M-V's).", "of_which_eV": {"zero-point": -0.09, "spin–orbit": -0.01}, "dissociation_energy_of_Nb(iPr)Cl4⁺_into_these_in_ωB97M-V_eV": 7.58}, {"dissociative attachment": "e⁻ + Nb(iPr)Cl4 → Nb(iPr)Cl3⁻ + Cl", "eV": {"ωB97M-V": 0.93, "PBE0-D3(BJ)": 1.15, "r²SCAN-D4": 1.43, "B2GP-PLYP-D3(BJ)": 1.33}, "agreement": "They agree on its sign, and span 0.50 eV (54% of ωB97M-V's).", "of_which_eV": {"zero-point": -0.12, "spin–orbit": -0.04}, "dissociation_energy_of_Nb(iPr)Cl4⁻_into_these_in_ωB97M-V_eV": 3.83}, {"dissociative attachment": "e⁻ + Nb(iPr)Cl4 → Nb(iPr)Cl3 + Cl⁻", "eV": {"ωB97M-V": -0.56, "PBE0-D3(BJ)": -0.38, "r²SCAN-D4": -0.22, "B2GP-PLYP-D3(BJ)": -0.25}, "agreement": "They agree on its sign, and span 0.34 eV (61% of ωB97M-V's).", "of_which_eV": {"zero-point": -0.09, "spin–orbit": 0.0}, "dissociation_energy_of_Nb(iPr)Cl4⁻_into_these_in_ωB97M-V_eV": 2.34}, {"ion pair": "e⁻ + Nb(iPr)Cl4 → Nb(iPr)Cl3⁺ + Cl⁻ + e⁻", "eV": {"ωB97M-V": 6.67, "PBE0-D3(BJ)": 6.7, "r²SCAN-D4": 6.71, "B2GP-PLYP-D3(BJ)": 6.74}, "agreement": "They agree on its sign, and span 0.07 eV (1% of ωB97M-V's).", "of_which_eV": {"zero-point": -0.06, "spin–orbit": 0.0}}]}], "notes": ["In ωB97M-V the lowest dissociative ionisation here is e⁻ + Nb(iPr)Cl4 → NbCl4 + iPr⁺ + 2 e⁻, at 8.57 eV. It's the lowest in the other methods too.", "In ωB97M-V the lowest dissociative attachment here is e⁻ + Nb(iPr)Cl4 → NbCl4⁻ + iPr, at -1.37 eV. It's the lowest in the other methods too."]}, "structures": [{"species": "Nb(iPr)Cl4", "spin": "singlet", "in_ωB97X-D3(BJ)": {"parts": [{"part": "Nb", "count": 1, "Hirshfeld_charge_e": 0.74}, {"part": "iPr", "count": 1, "distances_Å": {"Nb–C": 2.138}, "Hirshfeld_charge_e": -0.04}, {"part": "Cl", "count": 1, "distances_Å": {"Nb–Cl": 2.319}, "Hirshfeld_charge_e": -0.2}, {"part": "Cl", "count": 1, "distances_Å": {"Nb–Cl": 2.284}, "Hirshfeld_charge_e": -0.18}, {"part": "Cl", "count": 1, "distances_Å": {"Nb–Cl": 2.306}, "Hirshfeld_charge_e": -0.17}, {"part": "Cl", "count": 1, "distances_Å": {"Nb–Cl": 2.257}, "Hirshfeld_charge_e": -0.15}], "angles_degrees": {"C–Nb–Cl": [86, 116, 120], "Cl–Nb–Cl": [90, 93, 94, 123, 172]}, "zero_point_energy_eV": 2.703, "atoms_Å": "Nb 0.000 0.000 0.000; C -2.721 -0.006 -1.601; C -1.312 -0.591 -1.582; C -0.492 -0.294 -2.843; H -3.336 -0.563 -2.329; H -2.716 1.054 -1.892; H -3.217 -0.086 -0.621; H -1.386 -1.681 -1.447; H -0.368 0.789 -3.000; H -1.014 -0.701 -3.726; H 0.506 -0.761 -2.820; Cl 0.777 -2.185 -0.022; Cl 2.106 0.751 -0.463; Cl -0.825 2.131 -0.309; Cl -0.831 -0.163 2.093"}}, {"species": "Nb(iPr)Cl4⁺", "spin": "doublet", "⟨S²⟩_in_ωB97M-V": 0.75, "starts_relaxed": {"by the learned potential": 24, "by DFT": 3}, "in_ωB97X-D3(BJ)": {"parts": [{"part": "Nb", "count": 1, "Hirshfeld_charge_e": 0.8, "Hirshfeld_spin": 0.15}, {"part": "iPr", "count": 1, "distances_Å": {"Nb–C": 2.792}, "Hirshfeld_charge_e": 0.24, "Hirshfeld_spin": 0.74}, {"part": "Cl", "count": 4, "distances_Å": {"Nb–Cl": 2.214}, "Hirshfeld_charge_e": -0.02, "Hirshfeld_spin": 0.04}], "angles_degrees": {"C–Nb–Cl": [78, 81, 177], "Cl–Nb–Cl": [99, 101, 115, 118]}, "zero_point_energy_eV": 2.665, "atoms_Å": "Nb 0.000 0.000 0.000; C -3.450 -0.307 -0.715; C -2.255 -0.917 -1.368; C -2.032 -0.661 -2.821; H -4.344 -0.824 -1.119; H -3.566 0.758 -0.967; H -3.477 -0.439 0.375; H -1.938 -1.901 -0.988; H -2.129 0.405 -3.077; H -2.834 -1.190 -3.375; H -1.078 -1.052 -3.200; Cl -0.824 1.873 -0.847; Cl 1.759 0.837 1.042; Cl -1.069 -0.933 1.692; Cl 0.983 -1.420 -1.377"}}, {"species": "Nb(iPr)Cl4⁻", "spin": "doublet", "⟨S²⟩_in_ωB97M-V": 0.75, "starts_relaxed": {"by the learned potential": 24, "by DFT": 3}, "in_ωB97X-D3(BJ)": {"parts": [{"part": "Nb", "count": 1, "Hirshfeld_charge_e": 0.58, "Hirshfeld_spin": 0.82}, {"part": "iPr", "count": 1, "distances_Å": {"Nb–C": 2.143}, "Hirshfeld_charge_e": -0.27, "Hirshfeld_spin": 0.02}, {"part": "Cl", "count": 1, "distances_Å": {"Nb–Cl": 2.423}, "Hirshfeld_charge_e": -0.37, "Hirshfeld_spin": 0.06}, {"part": "Cl", "count": 1, "distances_Å": {"Nb–Cl": 2.352}, "Hirshfeld_charge_e": -0.3, "Hirshfeld_spin": 0.0}, {"part": "Cl", "count": 1, "distances_Å": {"Nb–Cl": 2.413}, "Hirshfeld_charge_e": -0.34, "Hirshfeld_spin": 0.06}, {"part": "Cl", "count": 1, "distances_Å": {"Nb–Cl": 2.339}, "Hirshfeld_charge_e": -0.3, "Hirshfeld_spin": 0.04}], "angles_degrees": {"C–Nb–Cl": [89, 90, 108, 120], "Cl–Nb–Cl": [90, 91, 132, 179]}, "zero_point_energy_eV": 2.658, "atoms_Å": "Nb 0.000 0.000 0.000; C -2.775 -0.054 -1.569; C -1.369 -0.648 -1.516; C -0.550 -0.350 -2.780; H -3.374 -0.537 -2.367; H -2.746 1.028 -1.766; H -3.309 -0.198 -0.616; H -1.439 -1.742 -1.387; H -0.410 0.735 -2.919; H -1.064 -0.737 -3.680; H 0.447 -0.822 -2.749; Cl 0.855 -2.264 0.121; Cl 2.144 0.763 -0.594; Cl -0.843 2.253 -0.182; Cl -1.045 -0.260 2.076"}}], "notes_on_the_results": {"doubts": ["ωB97M-V lies 0.30 eV outside the other functionals' range for e⁻ + Nb(iPr)Cl4 → NbCl4⁻ + iPr⁺ + e⁻, so the main value is unsure. In smaller compounds of transition metals where it did so, CCSD(T) usually lay towards the others."]}, "run_times": ["ωB97X-D3(BJ) relaxations of a neutral species, with its vibrations, and its single points in four functionals and with spin–orbit coupling, and its ions at that structure, its Hartree–Fock orbitals and its dipole in small fields, in PySCF, 3 runs (5 to 15 atoms): 630 to 1,637 s each on 8 vCPUs (AMD EPYC, Intel Xeon).", "search over the ions' shapes, conformers and spins, with the learned potential OrbMol-v2, 4 runs (5 to 15 atoms): 20 to 87 s each on 4 vCPUs (AMD EPYC).", "ωB97X-D3(BJ) relaxations of a cation, with its vibrations, and its single points in four functionals and with spin–orbit coupling, in PySCF, 3 runs (5 to 15 atoms): 437 to 1,642 s each on 8 vCPUs (AMD EPYC).", "ωB97X-D3(BJ) relaxations of an anion, with its vibrations, and its single points in four functionals and with spin–orbit coupling, in PySCF, 3 runs (5 to 15 atoms): 1,121 to 2,728 s each on 8 vCPUs (AMD EPYC).", "ωB97X-D3(BJ) relaxations of a neutral species, with its vibrations, and its single points in four functionals and with spin–orbit coupling, and its ions at that structure, its Hartree–Fock orbitals and its dipole in small fields, in PySCF, 2 runs (1 to 10 atoms): 20 to 272 s each on 4 vCPUs (AMD EPYC).", "ωB97X-D3(BJ) relaxations of a cation, with its vibrations, and its single points in four functionals and with spin–orbit coupling, in PySCF, 2 runs (1 to 10 atoms): 14 to 163 s each on 4 vCPUs (AMD EPYC).", "ωB97X-D3(BJ) relaxations of an anion, with its vibrations, and its single points in four functionals and with spin–orbit coupling, in PySCF, 2 runs (1 to 10 atoms): 13 to 250 s each on 4 vCPUs (AMD EPYC).", "search over shapes, conformers and spins, with the learned potential OrbMol-v2 (14 atoms): 19 s on 4 vCPUs (AMD EPYC)."]}